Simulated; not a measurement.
{"material": "amorphous SiO₂/largely crystalline HfO₂ with an oxide layer of Rb", "family": "dipole layers between amorphous silica and largely crystalline hafnia", "design": {"dopant": "Rb", "codopant": null, "share": 50}, "added_cations_1e14_per_cm2": {"Rb": 7.26}, "method": "Learned potentials made this structure. NEP89 quenched the two films, and PET-MAD relaxed them, and then, with every mass set to 25 u, melted the middle of the stack at 5000 K, held it at 3200 K for 4.5 ps, cooled it to 1400 K in 9 ps and then to 100 K, and relaxed it. r²SCAN at 500 eV (PAW, Γ point, dipole correction) then relaxed it for up to 12 steps, towards 0.12 eV/Å. Atoms tagged 0 stayed where the potentials put them, and those tagged 2 moved as one body. The undoped stacks' and crystalline oxides' values were calculated beforehand in the DFT code, with the same PAW files. A threshold shift is the vacuum step of a blank, which is the same stack with a layer of HfO₂, less this stack's.", "check_against_measurements": "This method missed its check: for six elements, differences between mean shifts were 0.32 V off, where 0.25 was allowed and predicting no change gives 0.44. That supports a large change's direction, and not its size. The other quantities are unchecked. No measured shift was compared for Rb.", "limits": "There is no silicon channel, gate metal or fixed charge, and the layer was put at the interface by hand. The potentials have no explicit long-range electrostatics. PET-MAD's energies favour large dipoles more than r²SCAN's do, so it probably exaggerates differences between layers. The slab's free faces can set its gap. The melt's height is fixed by an assumed volume for each oxide, which the added thickness mostly repeats.", "note": "This is one small glass. Its step scatters from glass to glass by 0.6 to 1.2 V, depending on the layer, so only the mean of many is a prediction. A state's shares are as the DFT code divides it among the atoms, and another division would give other shares.", "zero_of_the_shifts": "The blank only adds HfO₂ to HfO₂, which should shift nothing, yet its vacuum step lies 0.26 ± 0.05 V from that of the stack with no layer, for an unknown cause. So the zero of these shifts is unsure by about that much, and those from the blank were mostly more negative than the measured ones.", "threshold_shift_of_all_cells_V": {"mean": -2.166, "standard_error": 0.126, "cells": 112, "mean_from_the_stack_with_no_layer": -1.906}, "r2SCAN": {"vacuum_step_hafnia_less_silica_eV": -0.674, "slab_gap_eV": 4.059, "highest_filled_state_shares": {"Si": 0.0, "O": 0.93, "Hf": 0.05, "Rb": 0.01}, "lowest_empty_state_shares": {"Si": 0.0, "O": 0.46, "Hf": 0.53, "Rb": 0.01}, "threshold_shift_V": -0.931, "largest_force_left_eV_per_angstrom": 0.113, "dopants": {"Rb": {"effective_coordination_number": 5.11, "oxygen_bond_angstrom": 2.916, "share_of_its_oxygens_on_Si": 0.48, "share_of_its_oxygens_on_Hf": 0.52}}, "Si_O_Si_bridges": 46, "oxygens_on_one_Si": 4, "O_O_bonds": 0}, "structure_from_the_learned_potentials": {"cell_angstrom": [10.5, 10.5, 30.0], "elements": "Si Si O O Si O O Si O Si Si Si O O O O Si Si O O O O Si O O O O O Si O Si O O O O O Si O Si O Si O O O O O O O O O Si O Si Si Si Si O Si O O O O O Si Si O O O O O O Si O Hf O Hf O O O O O O O O O Hf O Hf Hf O O O O O O Hf Hf O Hf Hf O O O O O O Hf Hf O Hf Hf Hf O O Hf O Hf O O Hf O Hf O O Hf Hf O Hf O O O O O O Hf O O O O Hf O Hf O O Rb Rb O Rb Rb Rb Rb O Rb Rb O O", "tags": "011000010001101000101101010110100101011010111000000101110001111011010101222121111121211212211212111121122221112122212222222212112221112211221111111111111111", "positions_angstrom": [[4.136, 7.156, 6.608], [8.137, 0.57, 11.962], [6.795, 3.059, 14.012], [8.192, 3.64, 8.926], [0.783, 10.255, 6.26], [3.46, 0.611, 9.292], [5.888, 6.121, 8.826], [3.621, 6.118, 11.807], [10.328, 5.417, 8.204], [1.398, 2.364, 6.753], [1.23, 7.497, 6.179], [6.231, 6.164, 12.121], [9.206, 9.947, 11.485], [1.045, 3.868, 6.329], [3.385, 4.612, 11.201], [9.166, 0.664, 9.125], [3.33, 0.616, 7.684], [4.938, 7.411, 9.223], [4.945, 8.979, 13.608], [4.761, 0.127, 7.145], [7.614, 1.552, 10.772], [7.496, 5.914, 13.076], [5.347, 4.935, 7.804], [2.933, 1.204, 11.906], [4.253, 4.158, 8.713], [6.369, 7.755, 11.628], [7.31, 9.97, 7.361], [0.993, 6.22, 10.304], [10.349, 9.237, 10.615], [4.71, 5.647, 6.488], [8.504, 2.898, 10.378], [0.608, 2.029, 8.134], [0.932, 1.259, 5.624], [0.815, 10.443, 10.043], [3.703, 7.352, 8.166], [5.906, 4.926, 11.012], [5.804, 9.42, 7.429], [4.88, 2.414, 10.624], [8.99, 5.695, 13.749], [8.168, 1.87, 6.979], [0.105, 1.294, 9.469], [9.794, 10.191, 6.856], [7.053, 10.16, 12.706], [5.013, 10.198, 11.183], [2.238, 6.514, 12.568], [0.265, 6.257, 5.735], [1.03, 7.616, 7.808], [5.348, 8.243, 6.361], [2.071, 10.156, 7.278], [5.714, 8.797, 8.932], [7.937, 3.423, 7.352], [10.131, 2.481, 10.475], [8.584, 0.428, 7.603], [4.021, 0.965, 10.797], [4.657, 3.983, 10.363], [0.826, 6.791, 11.815], [6.418, 3.913, 7.176], [10.377, 4.962, 6.642], [2.784, 7.264, 5.751], [4.072, 7.146, 10.613], [0.701, 8.411, 11.742], [8.275, 3.779, 11.697], [9.24, 4.079, 13.993], [0.256, 6.779, 8.973], [5.75, 9.217, 12.285], [4.794, 6.101, 12.933], [2.973, 2.084, 7.055], [9.844, 8.042, 9.596], [0.846, 8.879, 5.408], [10.113, 6.135, 12.603], [8.918, 4.305, 6.397], [8.145, 3.106, 13.235], [3.586, 0.453, 24.528], [10.206, 7.451, 23.064], [6.072, 2.201, 22.764], [6.526, 5.674, 20.567], [6.07, 5.7, 22.771], [5.058, 4.187, 20.941], [8.551, 8.55, 17.182], [7.602, 4.055, 20.271], [3.175, 9.471, 19.741], [0.604, 0.455, 20.984], [0.821, 9.199, 22.772], [7.732, 7.242, 20.042], [0.819, 5.702, 22.777], [9.252, 8.099, 18.825], [1.212, 1.236, 18.228], [2.293, 2.202, 24.156], [4.798, 0.721, 19.113], [8.835, 3.95, 24.533], [8.796, 2.206, 22.568], [5.645, 9.161, 18.924], [9.276, 2.015, 19.511], [3.548, 2.208, 22.572], [5.285, 7.487, 20.993], [10.206, 3.951, 23.061], [0.658, 2.216, 19.936], [1.137, 9.718, 15.913], [2.088, 9.75, 17.493], [7.535, 2.133, 20.379], [6.071, 9.2, 22.769], [3.702, 0.653, 17.296], [10.176, 6.212, 18.643], [3.547, 9.199, 22.575], [3.584, 3.95, 24.53], [8.793, 5.7, 22.576], [2.292, 5.7, 24.161], [1.442, 9.216, 20.678], [5.87, 0.458, 20.931], [6.805, 9.074, 20.602], [2.292, 9.199, 24.159], [2.62, 2.472, 17.307], [8.835, 0.454, 24.523], [8.833, 7.451, 24.534], [7.541, 9.199, 24.157], [0.349, 7.496, 20.963], [10.209, 0.451, 23.055], [6.394, 3.95, 24.582], [3.544, 5.7, 22.574], [7.543, 2.202, 24.153], [3.583, 7.45, 24.529], [4.959, 0.452, 23.058], [6.396, 0.453, 24.582], [1.144, 3.949, 24.588], [0.797, 5.645, 20.077], [7.541, 5.7, 24.159], [0.663, 9.018, 18.83], [3.805, 4.302, 19.378], [1.146, 0.452, 24.582], [1.143, 7.453, 24.592], [6.393, 7.451, 24.585], [5.328, 5.888, 18.909], [0.108, 3.966, 20.943], [4.135, 3.815, 17.518], [4.955, 3.95, 23.057], [8.795, 9.197, 22.574], [1.71, 3.861, 18.918], [2.754, 6.186, 19.695], [0.821, 2.203, 22.769], [4.956, 7.449, 23.058], [8.406, 9.783, 19.803], [4.19, 7.654, 19.104], [3.566, 2.184, 19.613], [3.32, 8.092, 17.391], [1.164, 5.862, 16.228], [6.016, 8.168, 15.956], [2.054, 2.863, 15.582], [9.113, 0.778, 17.102], [1.265, 3.138, 12.839], [4.533, 1.783, 14.18], [6.87, 4.296, 16.619], [6.433, 1.796, 18.754], [2.409, 9.588, 13.543], [9.375, 9.042, 14.525], [8.827, 1.573, 13.068], [9.162, 6.478, 15.082]]}, "structure_after_r2SCAN": {"cell_angstrom": [10.5, 10.5, 30.0], "elements": "Si Si O O Si O O Si O Si Si Si O O O O Si Si O O O O Si O O O O O Si O Si O O O O O Si O Si O Si O O O O O O O O O Si O Si Si Si Si O Si O O O O O Si Si O O O O O O Si O Hf O Hf O O O O O O O O O Hf O Hf Hf O O O O O O Hf Hf O Hf Hf O O O O O O Hf Hf O Hf Hf Hf O O Hf O Hf O O Hf O Hf O O Hf Hf O Hf O O O O O O Hf O O O O Hf O Hf O O Rb Rb O Rb Rb Rb Rb O Rb Rb O O", "tags": "011000010001101000101101010110100101011010111000000101110001111011010101222121111121211212211212111121122221112122212222222212112221112211221111111111111111", "positions_angstrom": [[4.136, 7.156, 6.608], [8.126, 0.627, 11.957], [6.706, 3.12, 13.879], [8.192, 3.64, 8.926], [0.783, 10.255, 6.26], [3.46, 0.611, 9.292], [5.888, 6.121, 8.826], [3.613, 6.134, 11.8], [10.328, 5.417, 8.204], [1.398, 2.364, 6.753], [1.23, 7.497, 6.179], [6.218, 6.193, 12.08], [9.213, 10.017, 11.474], [1.045, 3.868, 6.329], [3.371, 4.631, 11.194], [9.166, 0.664, 9.125], [3.33, 0.616, 7.684], [4.938, 7.411, 9.223], [4.973, 8.961, 13.572], [4.761, 0.127, 7.145], [7.612, 1.604, 10.76], [7.494, 5.973, 13.015], [5.347, 4.935, 7.804], [2.902, 1.229, 11.88], [4.253, 4.158, 8.713], [6.35, 7.778, 11.558], [7.31, 9.97, 7.361], [1.002, 6.241, 10.302], [10.327, 9.246, 10.611], [4.71, 5.647, 6.488], [8.531, 2.926, 10.373], [0.608, 2.029, 8.134], [0.932, 1.259, 5.624], [0.815, 10.428, 10.024], [3.703, 7.352, 8.166], [5.902, 4.929, 10.997], [5.804, 9.42, 7.429], [4.87, 2.425, 10.622], [8.968, 5.803, 13.737], [8.168, 1.87, 6.979], [0.109, 1.289, 9.468], [9.794, 10.191, 6.856], [7.052, 10.188, 12.675], [4.998, 10.219, 11.175], [2.244, 6.572, 12.556], [0.265, 6.257, 5.735], [1.03, 7.616, 7.808], [5.348, 8.243, 6.361], [2.071, 10.156, 7.278], [5.714, 8.797, 8.932], [7.937, 3.423, 7.352], [10.147, 2.483, 10.466], [8.584, 0.428, 7.603], [4.008, 0.986, 10.792], [4.645, 3.994, 10.368], [0.823, 6.802, 11.814], [6.418, 3.913, 7.176], [10.377, 4.962, 6.642], [2.784, 7.264, 5.751], [4.05, 7.158, 10.598], [0.648, 8.419, 11.761], [8.332, 3.843, 11.67], [9.123, 4.182, 14.054], [0.256, 6.779, 8.973], [5.759, 9.233, 12.252], [4.798, 6.122, 12.905], [2.973, 2.084, 7.055], [9.833, 8.043, 9.593], [0.846, 8.879, 5.408], [10.136, 6.101, 12.596], [8.918, 4.305, 6.397], [8.104, 3.195, 13.2], [3.654, 1.609, 24.236], [10.274, 8.607, 22.772], [6.14, 3.358, 22.472], [6.563, 6.809, 20.273], [6.138, 6.857, 22.479], [5.098, 5.34, 20.654], [8.642, 9.492, 16.9], [7.623, 5.179, 19.965], [3.22, 10.624, 19.457], [0.616, 1.607, 20.688], [0.888, 10.355, 22.48], [7.794, 8.36, 19.775], [0.886, 6.858, 22.486], [9.333, 9.175, 18.582], [1.274, 2.339, 17.972], [2.361, 3.358, 23.864], [4.855, 1.822, 18.833], [8.902, 5.106, 24.241], [8.863, 3.363, 22.277], [5.7, 10.288, 18.646], [9.284, 3.148, 19.169], [3.616, 3.364, 22.28], [5.346, 8.634, 20.702], [10.273, 5.107, 22.769], [0.645, 3.354, 19.632], [1.243, 10.792, 15.583], [2.135, 10.869, 17.202], [7.56, 3.263, 20.072], [6.138, 10.356, 22.477], [3.768, 1.758, 17.017], [10.29, 7.325, 18.4], [3.614, 10.355, 22.284], [3.652, 5.107, 24.239], [8.86, 6.856, 22.284], [2.36, 6.856, 23.869], [1.475, 10.38, 20.382], [5.956, 1.608, 20.637], [6.874, 10.2, 20.31], [2.36, 10.356, 23.867], [2.683, 3.572, 17.065], [8.902, 1.61, 24.231], [8.901, 8.607, 24.242], [7.609, 10.356, 23.865], [0.388, 8.653, 20.672], [10.277, 1.608, 22.764], [6.461, 5.106, 24.29], [3.611, 6.856, 22.282], [7.611, 3.358, 23.861], [3.651, 8.606, 24.237], [5.026, 1.608, 22.766], [6.463, 1.609, 24.29], [1.211, 5.106, 24.296], [0.876, 6.781, 19.851], [7.609, 6.856, 23.867], [0.707, 10.162, 18.538], [3.848, 5.454, 19.088], [1.214, 1.608, 24.29], [1.211, 8.609, 24.3], [6.461, 8.608, 24.293], [5.377, 7.036, 18.614], [0.139, 5.097, 20.663], [4.131, 5.006, 17.216], [5.023, 5.107, 22.765], [8.863, 10.353, 22.282], [1.768, 4.985, 18.671], [2.813, 7.336, 19.428], [0.889, 3.359, 22.477], [5.024, 8.605, 22.766], [8.47, 10.883, 19.488], [4.229, 8.796, 18.826], [3.67, 3.329, 19.294], [3.354, 9.212, 17.12], [1.285, 6.706, 16.025], [6.302, 8.514, 15.878], [2.027, 3.928, 15.375], [9.181, 1.794, 16.685], [1.192, 3.15, 12.904], [4.462, 1.877, 14.154], [6.759, 4.864, 16.307], [6.478, 2.901, 18.431], [2.481, 9.594, 13.463], [9.596, 9.388, 14.437], [8.793, 1.65, 13.064], [9.093, 6.723, 14.991]]}, "run_times": ["melt and quench of 2 cells with the learned potential PET-MAD, 64 runs (156 atoms): 2,021 to 5,232 s each on 4 vCPUs (AMD EPYC, Intel Xeon).", "r²SCAN relaxation, 121 runs (156 atoms): 140 to 1,164 s each on 16 vCPUs (AMD EPYC, Intel Xeon).", "HSE06 single point, 4 runs (156 atoms): 389 to 1,005 s each on 16 vCPUs (AMD EPYC, Intel Xeon)."]}